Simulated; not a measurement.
{"formula": "Ir(SH)S", "space_group": "P2_1/m", "property": "effective masses", "method": {"name": "r²SCAN+rVV10 without spin–orbit coupling or phonons, as the bare bands' conductivity masses, averaged over each edge's carriers at 300 K", "program": "The DFT code and BoltzTraP2 26.3.1", "known_error": "In our tests against HSE06 with spin–orbit coupling, r²SCAN's mean masses were 8% off for the electrons of 12 semiconductors and 13% off for the holes of nine, which were mostly too light."}, "notes": ["The layers lie in the bc plane.", "A carrier's mass is the harmonic mean over directions.", "The distance to the next band is the least at one k-point, among the states within 0.1 eV of the edge.", "Spin–orbit coupling on its heavy atoms can change the masses markedly.", "Coordinates of k are in the reciprocal axes of the conventional cell.", "The remaining notes are on the crystal's structure and ground state.", "The gap in r²SCAN+rVV10 is typically 20 to 30% too narrow, by our tests."], "structure": {"cell": {"a": 6.165, "b": 3.605, "c": 6.251, "beta": 109.28}, "sites": [["Ir", "2e", 0.0017, 0.25, 0.2454], ["H", "2e", 0.4258, 0.25, 0.7323], ["S", "2e", 0.1858, 0.25, 0.6469], ["S", "2e", 0.7965, 0.25, 0.8536]], "relaxed_in": "r²SCAN+rVV10", "starting_structure": "a calculated one from the Alexandria database"}, "values": {"electron_mass_mₑ": 0.53, "electron_masses_by_direction_mₑ": {"at 6° from c": 0.3, "along b": 0.67, "at 6° from the normal to the bc plane": 1.1}, "electron_mass_within_layers_mₑ": 0.42, "electron_density_of_states_mass_mₑ": 1.0, "effective_density_of_conduction_states_at_300_K_per_cm3": 2.5e+19, "conduction_bottom_at": "near k = (0.1, 0, −0.48)", "distance_to_the_next_conduction_band_eV": 0.38, "hole_mass_mₑ": 1.0, "hole_masses_by_direction_mₑ": {"at 9° from c": 0.85, "along b": 1.0, "at 9° from the normal to the bc plane": 1.3}, "hole_mass_within_layers_mₑ": 0.93, "hole_density_of_states_mass_mₑ": 3.6, "effective_density_of_valence_states_at_300_K_per_cm3": 1.7e+20, "valence_top_at": "near k = (0.32, 0, 0.36)", "distance_to_the_next_valence_band_eV": 0.35}, "ground_state": {"method": "r²SCAN+rVV10", "program": "dft", "energy_above_hull_meV_per_atom": 52, "magnetic_order": "none"}, "run_times": {"this_property": ["r²SCAN+rVV10 single point with band energies, 2 runs (8 atoms, 80 k-points): 8 s (bands at 2 k-points) and 12 s (bands at 113 k-points) on 4 vCPUs (Intel Xeon).", "r²SCAN+rVV10 single point with band energies, 4 runs (8 atoms, 80 k-points): from 5 s (bands at 288 k-points) to 8 s (bands at 320 k-points) on 16 vCPUs, summing to 26 s.", "BoltzTraP2, band interpolation and Boltzmann transport (8 atoms, 4 bands, 612 irreducible k-points): 8 s on 4 vCPUs (Intel Xeon).", "Together these used 8.8 vCPU-minutes."]}}